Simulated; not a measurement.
{"formula": "In2W3O12", "space_group": "Pbcn", "property": "phonon spectrum", "method": {"name": "harmonic phonons by finite displacements in r²SCAN", "program": "The DFT code for the forces and phonopy 4.13 for the interpolation, with our own scripts for the force constants and sums", "known_error": "In our tests of r²SCAN on insulators without moments, the highest optical frequency at Γ, without any longitudinal shift, was typically 1.3% from the measured one (91 crystals) and the entropy at 298 K 1.2% (62), with nine in ten within about 6 and 4%, but one soft polar mode was 30% too low."}, "notes": ["The force constants are from frozen waves at 8 distinct wavevectors, on a superlattice that is at least 19 Å across.", "The LO–TO splitting is from Born charges and ε∞ found by perturbation theory with r²SCAN.", "The sums over the modes are given whether or not the crystal survives to each temperature, and leave out anharmonicity and thermal expansion.", "An instability between the calculated wavevectors could be missed, as could a weak one to a uniform strain.", "The Debye temperature is that of a Debye spectrum with the same mean frequency, and can lie far from the usual one, which rests on the sound waves.", "The dispersion's lines are in the reciprocal axes of the conventional cell, and run from Γ up to the wave that doubles the primitive cell. A point with * is interpolated, which is least sure for the lowest branches, and can make a real mode imaginary. At ζ = 0 the longitudinal modes have their shift for that direction. Only the lowest and the highest modes are listed, and … stands for the rest.", "Wavevectors q are in the reciprocal axes of the conventional cell.", "The values leave out spin–orbit coupling.", "The remaining notes are on the crystal's structure and ground state.", "In a wide-gap oxide of Ti, V, Nb, Ta, Mo or W, the gap in r²SCAN is typically 0 to 15% below the measured edge of absorption, by our tests."], "caution": "Some of these results are doubtful; see the notes after them.", "structure": {"cell": {"a": 13.412, "b": 9.7, "c": 9.796}, "sites": [["In", "8d", 0.1191, 0.2508, 0.0362], ["W", "4c", 0, 0.5243, 0.25], ["W", "8d", 0.1453, 0.1012, 0.3791], ["O", "8d", 0.0282, 0.175, 0.4184], ["O", "8d", 0.0574, 0.3718, 0.876], ["O", "8d", 0.0924, 0.4181, 0.1742], ["O", "8d", 0.1402, 0.0798, 0.9039], ["O", "8d", 0.1736, 0.1334, 0.2049], ["O", "8d", 0.2372, 0.1749, 0.4866]], "relaxed_in": "r²SCAN", "starting_structure": "a calculated one from the Materials Project"}, "values": {"has_imaginary_modes": null, "highest_frequency_cm-1": 1032, "optical_frequencies_at_gamma_cm-1": [8, 35, 39, 42, 42, 47, 48, 49, 49, 52, 54, 61, 63, 63, 64, 66, 68, 70, 71, 72, 72, 76, 77, 80, 81, 82, 83, 85, 85, 86, 87, 90, 92, 92, 93, 93, 97, 104, 104, 114, 118, 122, 122, 126, 127, 130, 133, 135, 140, 142, 146, 148, 150, 151, 154, 154, 154, 158, 165, 169, 169, 172, 173, 175, 177, 177, 184, 185, 187, 188, 190, 193, 193, 197, 197, 200, 203, 204, 211, 215, 218, 220, 220, 222, 225, 239, 242, 243, 243, 243, 245, 245, 248, 272, 272, 279, 279, 281, 281, 281, 282, 283, 288, 289, 293, 294, 296, 297, 299, 305, 307, 307, 308, 312, 313, 317, 318, 318, 319, 320, 320, 322, 324, 325, 328, 329, 330, 332, 335, 337, 339, 341, 342, 342, 343, 349, 350, 353, 354, 356, 358, 360, 361, 364, 368, 378, 380, 382, 386, 386, 387, 389, 391, 823, 824, 825, 826, 828, 835, 836, 837, 839, 840, 843, 863, 864, 867, 868, 871, 874, 876, 876, 877, 878, 880, 881, 884, 884, 889, 890, 892, 893, 966, 973, 981, 984, 995, 1000, 1008, 1012, 1013, 1016, 1016, 1016, 1018, 1019, 1023, 1024, 1026, 1028, 1032], "frequencies_at_zone_boundary_cm-1": {"q = (1/2, 1/2, 0)": [8, 8, 16, 16, 43, 43, 43, 43, 49, 49, 49, 49, 57, 57, 58, 58, 62, 62, 69, 69, 72, 72, 74, 74, 80, 80, 82, 82, 85, 85, 90, 90, 95, 95, 97, 97, 101, 101, 106, 106, 110, 110, 115, 115, 118, 118, 120, 120, 128, 128, 131, 131, 138, 138, 146, 146, 151, 151, 152, 152, 158, 158, 160, 160, 165, 165, 170, 170, 171, 171, 175, 175, 199, 199, 207, 207, 209, 209, 212, 212, 216, 216, 218, 218, 222, 222, 225, 225, 230, 230, 233, 233, 242, 242, 246, 246, 274, 274, 276, 276, 282, 282, 286, 286, 288, 288, 290, 290, 300, 300, 302, 302, 304, 304, 310, 310, 312, 312, 315, 315, 320, 320, 321, 321, 322, 322, 328, 328, 333, 333, 333, 333, 336, 336, 338, 338, 344, 344, 351, 351, 354, 354, 358, 358, 360, 360, 365, 365, 380, 380, 384, 384, 387, 387, 389, 389, 822, 822, 830, 830, 835, 835, 840, 840, 849, 849, 858, 858, 860, 860, 862, 862, 876, 876, 879, 879, 880, 880, 882, 882, 884, 884, 884, 884, 980, 980, 983, 983, 991, 991, 996, 996, 1013, 1013, 1017, 1017, 1017, 1017, 1021, 1021, 1027, 1027, 1028, 1028], "q = (1/2, 0, 1/2)": [16, 16, 16, 16, 42, 42, 42, 42, 49, 49, 49, 49, 53, 53, 53, 53, 66, 66, 66, 66, 77, 77, 77, 77, 82, 82, 82, 82, 87, 87, 87, 87, 92, 92, 92, 92, 103, 103, 103, 103, 110, 110, 110, 110, 116, 116, 116, 116, 133, 133, 133, 133, 141, 141, 141, 141, 155, 155, 155, 155, 159, 159, 159, 159, 166, 166, 166, 166, 178, 178, 178, 178, 200, 200, 200, 200, 206, 206, 206, 206, 221, 221, 221, 221, 224, 224, 224, 224, 235, 235, 235, 235, 245, 245, 245, 245, 275, 275, 275, 275, 283, 283, 283, 283, 292, 292, 292, 292, 297, 297, 297, 297, 307, 307, 307, 307, 309, 309, 309, 309, 316, 316, 316, 316, 329, 329, 329, 329, 333, 333, 333, 333, 337, 337, 337, 337, 348, 348, 348, 348, 357, 357, 357, 357, 364, 364, 364, 364, 382, 382, 382, 382, 390, 390, 390, 390, 827, 827, 827, 827, 836, 836, 836, 836, 852, 852, 852, 852, 862, 862, 862, 862, 876, 876, 876, 876, 880, 880, 880, 880, 886, 886, 886, 886, 982, 982, 982, 982, 994, 994, 994, 994, 1013, 1013, 1013, 1013, 1019, 1019, 1019, 1019, 1029, 1029, 1029, 1029], "q = (0, 1/2, 0)": [21, 21, 26, 26, 33, 33, 41, 41, 44, 44, 49, 49, 55, 55, 62, 62, 62, 62, 68, 68, 69, 69, 69, 69, 80, 80, 83, 83, 84, 84, 89, 89, 92, 92, 93, 93, 103, 103, 107, 107, 112, 112, 116, 116, 120, 120, 124, 124, 128, 128, 132, 132, 143, 143, 148, 148, 149, 149, 155, 155, 155, 155, 158, 158, 164, 164, 166, 166, 175, 175, 184, 184, 188, 188, 199, 199, 211, 211, 213, 213, 219, 219, 221, 221, 223, 223, 224, 224, 230, 230, 234, 234, 241, 241, 247, 247, 272, 272, 279, 279, 282, 282, 286, 286, 290, 290, 293, 293, 294, 294, 299, 299, 304, 304, 310, 310, 313, 313, 316, 316, 319, 319, 322, 322, 324, 324, 327, 327, 332, 332, 333, 333, 335, 335, 339, 339, 346, 346, 352, 352, 355, 355, 358, 358, 362, 362, 365, 365, 381, 381, 385, 385, 386, 386, 386, 386, 822, 822, 830, 830, 835, 835, 842, 842, 845, 845, 847, 847, 863, 863, 864, 864, 873, 873, 878, 878, 880, 880, 884, 884, 889, 889, 892, 892, 977, 977, 981, 981, 984, 984, 1004, 1004, 1013, 1013, 1015, 1015, 1018, 1018, 1021, 1021, 1026, 1026, 1029, 1029], "q = (1/2, 0, 0)": [22, 22, 22, 22, 34, 34, 41, 41, 44, 44, 55, 55, 56, 56, 61, 61, 62, 62, 68, 68, 69, 69, 70, 70, 74, 74, 77, 77, 80, 80, 86, 86, 91, 91, 92, 92, 99, 99, 101, 101, 107, 107, 111, 111, 117, 117, 123, 123, 128, 128, 138, 138, 142, 142, 151, 151, 153, 153, 158, 158, 161, 161, 164, 164, 176, 176, 180, 180, 182, 182, 187, 187, 188, 188, 193, 193, 193, 193, 201, 201, 215, 215, 219, 219, 220, 220, 225, 225, 240, 240, 243, 243, 246, 246, 246, 246, 273, 273, 278, 278, 280, 280, 284, 284, 287, 287, 293, 293, 294, 294, 300, 300, 306, 306, 307, 307, 312, 312, 316, 316, 317, 317, 322, 322, 324, 324, 328, 328, 330, 330, 331, 331, 340, 340, 341, 341, 342, 342, 350, 350, 353, 353, 357, 357, 362, 362, 367, 367, 380, 380, 381, 381, 390, 390, 392, 392, 824, 824, 827, 827, 829, 829, 835, 835, 841, 841, 858, 858, 867, 867, 876, 876, 877, 877, 877, 877, 879, 879, 880, 880, 883, 883, 885, 885, 967, 967, 985, 985, 990, 990, 1001, 1001, 1015, 1015, 1017, 1017, 1019, 1019, 1019, 1019, 1026, 1026, 1030, 1030], "q = (0, 0, 1/2)": [22, 22, 35, 35, 36, 36, 44, 44, 46, 46, 50, 50, 55, 55, 56, 56, 60, 60, 62, 62, 68, 68, 73, 73, 76, 76, 79, 79, 84, 84, 86, 86, 96, 96, 96, 96, 103, 103, 107, 107, 107, 107, 115, 115, 123, 123, 125, 125, 125, 125, 133, 133, 138, 138, 141, 141, 150, 150, 154, 154, 157, 157, 166, 166, 167, 167, 167, 167, 175, 175, 183, 183, 195, 195, 203, 203, 208, 208, 210, 210, 217, 217, 220, 220, 224, 224, 225, 225, 232, 232, 238, 238, 243, 243, 246, 246, 274, 274, 279, 279, 281, 281, 282, 282, 293, 293, 294, 294, 296, 296, 297, 297, 301, 301, 308, 308, 309, 309, 310, 310, 315, 315, 320, 320, 328, 328, 328, 328, 330, 330, 335, 335, 336, 336, 343, 343, 344, 344, 348, 348, 356, 356, 360, 360, 363, 363, 364, 364, 383, 383, 385, 385, 385, 385, 390, 390, 824, 824, 829, 829, 835, 835, 841, 841, 847, 847, 847, 847, 862, 862, 867, 867, 873, 873, 874, 874, 879, 879, 884, 884, 890, 890, 891, 891, 974, 974, 982, 982, 988, 988, 1000, 1000, 1013, 1013, 1016, 1016, 1018, 1018, 1021, 1021, 1025, 1025, 1030, 1030], "q = (1/2, 1/2, 1/2)": [30, 30, 30, 30, 39, 39, 39, 39, 42, 42, 42, 42, 51, 51, 51, 51, 64, 64, 64, 64, 69, 69, 69, 69, 81, 81, 81, 81, 83, 83, 83, 83, 96, 96, 96, 96, 105, 105, 105, 105, 117, 117, 117, 117, 120, 120, 120, 120, 134, 134, 134, 134, 139, 139, 139, 139, 148, 148, 148, 148, 166, 166, 166, 166, 180, 180, 180, 180, 183, 183, 183, 183, 190, 190, 190, 190, 197, 197, 197, 197, 216, 216, 216, 216, 219, 219, 219, 219, 239, 239, 239, 239, 248, 248, 248, 248, 273, 273, 273, 273, 286, 286, 286, 286, 291, 291, 291, 291, 297, 297, 297, 297, 305, 305, 305, 305, 310, 310, 310, 310, 317, 317, 317, 317, 328, 328, 328, 328, 334, 334, 334, 334, 341, 341, 341, 341, 346, 346, 346, 346, 356, 356, 356, 356, 362, 362, 362, 362, 384, 384, 384, 384, 390, 390, 390, 390, 828, 828, 828, 828, 835, 835, 835, 835, 850, 850, 850, 850, 870, 870, 870, 870, 877, 877, 877, 877, 879, 879, 879, 879, 885, 885, 885, 885, 983, 983, 983, 983, 990, 990, 990, 990, 1012, 1012, 1012, 1012, 1021, 1021, 1021, 1021, 1028, 1028, 1028, 1028], "q = (0, 1/2, 1/2)": [37, 37, 37, 37, 43, 43, 43, 43, 46, 46, 46, 46, 49, 49, 49, 49, 54, 54, 54, 54, 67, 67, 67, 67, 77, 77, 77, 77, 85, 85, 85, 85, 96, 96, 96, 96, 106, 106, 106, 106, 112, 112, 112, 112, 127, 127, 127, 127, 133, 133, 133, 133, 136, 136, 136, 136, 154, 154, 154, 154, 165, 165, 165, 165, 179, 179, 179, 179, 184, 184, 184, 184, 191, 191, 191, 191, 196, 196, 196, 196, 212, 212, 212, 212, 222, 222, 222, 222, 239, 239, 239, 239, 247, 247, 247, 247, 272, 272, 272, 272, 288, 288, 288, 288, 290, 290, 290, 290, 297, 297, 297, 297, 305, 305, 305, 305, 312, 312, 312, 312, 316, 316, 316, 316, 328, 328, 328, 328, 333, 333, 333, 333, 340, 340, 340, 340, 347, 347, 347, 347, 356, 356, 356, 356, 363, 363, 363, 363, 386, 386, 386, 386, 387, 387, 387, 387, 830, 830, 830, 830, 836, 836, 836, 836, 843, 843, 843, 843, 869, 869, 869, 869, 876, 876, 876, 876, 882, 882, 882, 882, 891, 891, 891, 891, 978, 978, 978, 978, 992, 992, 992, 992, 1015, 1015, 1015, 1015, 1019, 1019, 1019, 1019, 1028, 1028, 1028, 1028]}, "dispersion_cm-1": {"(ζ, 0, 0)": {"ζ = 0": [0, 0, 0, 8, 35, 39, 42, 42, 47, 48, 49, 49, 52, 54, 61, 63, 63, "…", 1023, 1024, 1026, 1028, 1032], "ζ = 1/4*": [9, 12, 18, 23, 32, 33, 44, 44, 45, 48, 49, 52, 54, 57, 58, "…", 1022, 1025, 1026, 1028, 1031], "ζ = 1/2": [22, 22, 22, 22, 34, 34, 41, 41, 44, 44, 55, 55, 56, 56, 61, 61, 62, 62, 68, 68, 69, 69, 70, 70, 74, 74, 77, 77, 80, 80, "…", 1017, 1017, 1019, 1019, 1019, 1019, 1026, 1026, 1030, 1030]}, "(0, ζ, 0)": {"ζ = 0": [0, 0, 0, 8, 35, 39, 42, 42, 47, 48, 49, 49, 52, 54, 61, 63, 63, 64, 66, "…", 1023, 1024, 1027, 1028, 1032], "ζ = 1/4*": [15, 19, 28, 31, 34, 34, 36, 40, 41, 44, 45, 50, 52, 56, 57, "…", 1024, 1025, 1026, 1028, 1031], "ζ = 1/2": [21, 21, 26, 26, 33, 33, 41, 41, 44, 44, 49, 49, 55, 55, 62, 62, 62, 62, 68, 68, 69, 69, 69, 69, 80, 80, 83, 83, 84, 84, "…", 1015, 1015, 1018, 1018, 1021, 1021, 1026, 1026, 1029, 1029]}, "(0, 0, ζ)": {"ζ = 0": [0, 0, 0, 8, 35, 39, 42, 42, 47, 48, 49, 51, 52, 54, 61, 63, 63, 64, 66, "…", 1023, 1024, 1026, 1028, 1032], "ζ = 1/4*": [15, 20, 21, 32, 34, 38, 41, 43, 46, 48, 49, 50, 51, 55, 55, "…", 1022, 1023, 1027, 1028, 1032], "ζ = 1/2": [22, 22, 35, 35, 36, 36, 44, 44, 46, 46, 50, 50, 55, 55, 56, 56, 60, 60, 62, 62, 68, 68, 73, 73, 76, 76, 79, 79, 84, 84, "…", 1016, 1016, 1019, 1019, 1021, 1021, 1025, 1025, 1030, 1030]}}, "density_of_states": {"bin_width_cm-1": 100, "percent_of_modes": [18, 19, 17, 22, 0, 0, 0, 0, 14, 4, 6]}, "mean_frequency_cm-1": 375, "mean_frequency_by_element_cm-1": {"In": 179, "W": 206, "O": 450}, "debye_temperature_of_the_mean_frequency_K": 720, "widest_gap_cm-1": 428, "branch_groups": [{"branches": 96, "range_cm-1": [0, 254], "kinetic_energy_percent": {"O": 48, "W": 29, "In": 23}}, {"branches": 60, "range_cm-1": [271, 393], "kinetic_energy_percent": {"O": 89}}, {"branches": 28, "range_cm-1": [821, 893], "kinetic_energy_percent": {"O": 90, "W": 10}}, {"branches": 20, "range_cm-1": [966, 1032], "kinetic_energy_percent": {"O": 96}}], "zero_point_energy_meV_per_atom": 69.8, "vibrational_free_energy_meV_per_atom": {"50 K": 69, "100 K": 66, "200 K": 53, "298 K": 31, "600 K": -70, "1000 K": -257}, "vibrational_entropy_J_per_K_mol_atoms": {"50 K": 3.3, "100 K": 8.4, "200 K": 17.4, "298 K": 24.3, "600 K": 38.9, "1000 K": 50.8}, "isochoric_heat_capacity_J_per_K_mol_atoms": {"50 K": 5.0, "100 K": 10.1, "200 K": 15.8, "298 K": 18.7, "600 K": 22.6, "1000 K": 24.0}, "isochoric_specific_heat_at_298_K_J_per_g_K": 0.326, "mean_on_site_force_constant_N_per_m": {"In": 271, "W": 1104, "O": 294}, "rms_displacement_along_one_axis_at_298_K_Å": null, "rms_displacement_along_one_axis_at_0_K_Å": null, "rms_displacement_by_axis_at_298_K_Å": null}, "ground_state": {"method": "r²SCAN", "program": "dft", "energy_above_hull_meV_per_atom": 9, "magnetic_order": "none"}, "notes_on_the_results": {"notes": ["The mode of 8 cm⁻¹ at Γ is within the calculation's noise of zero, and so might be imaginary.", "The optical frequencies at Γ are without the shift of the longitudinal modes, which takes none above the highest.", "The zone's boundary is listed only where a wave doubles the cell. The softest mode there has 45% of its kinetic energy on O, 38% on W and 17% on In. O moves furthest.", "A mode at Γ or on the zone's boundary is too soft, beside the calculation's noise, to be sure of its frequency or that it's real, so the displacements are unsettled and may be far off, and the sums at 50 to 200 K are less sure than the rest."]}, "run_times": {"this_property": ["r²SCAN single point, 235 runs: from 32 s (68 atoms, 16 k-points) to 2.6 min (136 atoms, 8 k-points) on 16 vCPUs (AMD EPYC), summing to 5.5 h.", "r²SCAN DFPT permittivity and Born charges with their ground state (68 atoms, 8 k-points, further k-points of its own for the field's response): 81 s on 16 vCPUs (AMD EPYC).", "phonopy, phonon spectrum and thermal properties from given force constants (68 atoms): 18 s on 4 vCPUs (AMD EPYC).", "phonopy, phonon density of states from given force constants (68 atoms): 6 s on 4 vCPUs (AMD EPYC).", "phonopy, phonon dispersion from given force constants (68 atoms): 4 s on 4 vCPUs (AMD EPYC).", "Together these used 88 vCPU-hours."]}}